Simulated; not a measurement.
{"material": "amorphous SiO₂/largely crystalline HfO₂ with an oxide layer of 50% Ba and 50% Ca", "family": "dipole layers between amorphous silica and largely crystalline hafnia", "design": {"dopant": "Ca", "codopant": "Ba", "share": 50}, "added_cations_1e14_per_cm2": {"Ba": 3.63, "Ca": 3.63}, "method": "Learned potentials made this structure. NEP89 quenched the two films, and PET-MAD relaxed them, and then, with every mass set to 25 u, melted the middle of the stack at 5000 K, held it at 3200 K for 4.5 ps, cooled it to 1400 K in 9 ps and then to 100 K, and relaxed it. r²SCAN at 500 eV (PAW, Γ point, dipole correction) then relaxed it for up to 12 steps, towards 0.12 eV/Å. Atoms tagged 0 stayed where the potentials put them, and those tagged 2 moved as one body. The undoped stacks' and crystalline oxides' values were calculated beforehand in the DFT code, with the same PAW files. A threshold shift is the vacuum step of a blank, which is the same stack with a layer of HfO₂, less this stack's.", "check_against_measurements": "This method missed its check: for six elements, differences between mean shifts were 0.32 V off, where 0.25 was allowed and predicting no change gives 0.44. That supports a large change's direction, and not its size. The other quantities are unchecked. No measured shift was compared for Ba. No measured shift was compared for Ca.", "limits": "There is no silicon channel, gate metal or fixed charge, and the layer was put at the interface by hand. The potentials have no explicit long-range electrostatics. PET-MAD's energies favour large dipoles more than r²SCAN's do, so it probably exaggerates differences between layers. The slab's free faces can set its gap. The melt's height is fixed by an assumed volume for each oxide, which the added thickness mostly repeats.", "note": "This is one small glass. Its step scatters from glass to glass by 0.6 to 1.2 V, depending on the layer, so only the mean of many is a prediction. A state's shares are as the DFT code divides it among the atoms, and another division would give other shares.", "zero_of_the_shifts": "The blank only adds HfO₂ to HfO₂, which should shift nothing, yet its vacuum step lies 0.26 ± 0.05 V from that of the stack with no layer, for an unknown cause. So the zero of these shifts is unsure by about that much, and those from the blank were mostly more negative than the measured ones.", "threshold_shift_of_all_cells_V": {"mean": -1.093, "standard_error": 0.077, "cells": 128, "mean_from_the_stack_with_no_layer": -0.828}, "r2SCAN": {"vacuum_step_hafnia_less_silica_eV": 0.943, "slab_gap_eV": 3.412, "highest_filled_state_shares": {"Si": 0.0, "O": 0.96, "Hf": 0.04, "Ca": 0.0, "Ba": 0.0}, "lowest_empty_state_shares": {"Si": 0.25, "O": 0.71, "Hf": 0.0, "Ca": 0.0, "Ba": 0.03}, "threshold_shift_V": -2.316, "largest_force_left_eV_per_angstrom": 0.091, "dopants": {"Ba": {"effective_coordination_number": 5.36, "oxygen_bond_angstrom": 2.736, "share_of_its_oxygens_on_Si": 0.79, "share_of_its_oxygens_on_Hf": 0.32}, "Ca": {"effective_coordination_number": 4.98, "oxygen_bond_angstrom": 2.367, "share_of_its_oxygens_on_Si": 0.35, "share_of_its_oxygens_on_Hf": 0.82}}, "Si_O_Si_bridges": 42, "oxygens_on_one_Si": 12, "O_O_bonds": 0}, "structure_from_the_learned_potentials": {"cell_angstrom": [10.5, 10.5, 29.0], "elements": "Si Si Si O Si O Si O O O O Si Si Si Si O O Si O Si Si O O Si O Si O O Si O O Si O Si O Si Si O Si Si Si O O O O O O O O Si O O O O Si O O O O O O O O O O O O O O O O O O Hf Hf O O O O O O O O O Hf O O O O O O O O Hf O O O Hf O Hf O O Hf O Hf Hf Hf O O O Hf O O Hf Hf O O Hf O O Hf Hf O O O Hf Hf O O Hf Hf O Hf O O O O Hf Hf O O Hf O O O O Ca O Ba O Ba Ba Ca O O Ca O Ba O Ca", "tags": "1011110001110111010111011010011010000100011100000101010010010000010101112111121121112221222121112212112211222222221122221121211112112121121212211111111111111111", "positions_angstrom": [[1.161, 8.514, 12.648], [4.583, 10.281, 6.111], [4.597, 5.941, 10.516], [2.001, 4.353, 12.54], [8.705, 8.832, 12.014], [8.292, 4.088, 10.138], [7.96, 3.932, 8.497], [3.571, 0.845, 5.353], [2.392, 4.998, 7.615], [1.104, 6.924, 12.428], [5.703, 6.794, 9.651], [7.772, 3.565, 14.575], [2.43, 1.911, 5.87], [1.355, 9.387, 15.535], [5.091, 2.758, 10.534], [2.898, 0.468, 9.643], [4.439, 0.126, 7.714], [0.823, 5.371, 12.974], [9.932, 1.533, 7.369], [8.7, 3.935, 11.754], [7.97, 1.237, 11.111], [1.895, 9.058, 13.989], [4.771, 2.489, 8.892], [1.559, 10.333, 10.364], [5.214, 4.401, 10.592], [3.667, 1.329, 8.516], [3.167, 6.04, 9.682], [2.744, 3.464, 5.442], [8.448, 7.494, 6.668], [7.874, 10.265, 11.758], [0.89, 1.104, 11.038], [3.612, 7.319, 6.398], [10.188, 9.197, 12.627], [7.721, 10.218, 5.93], [0.664, 5.128, 5.749], [2.115, 6.365, 8.447], [6.062, 6.389, 8.137], [8.876, 2.309, 11.937], [2.249, 4.91, 5.99], [8.604, 1.15, 8.223], [9.87, 1.815, 5.766], [0.504, 5.442, 14.525], [7.788, 8.125, 13.098], [9.145, 8.066, 10.577], [9.361, 3.34, 5.428], [0.924, 1.578, 5.301], [7.606, 2.42, 8.038], [9.434, 7.773, 7.946], [8.337, 8.736, 5.628], [10.218, 8.002, 9.336], [4.711, 6.505, 7.276], [3.905, 2.376, 11.513], [7.852, 10.403, 7.542], [6.498, 1.928, 10.858], [9.651, 4.77, 6.172], [9.295, 4.494, 7.744], [0.732, 6.664, 9.257], [6.132, 10.405, 5.584], [3.072, 6.178, 5.342], [7.737, 4.287, 13.032], [4.128, 8.732, 5.812], [7.008, 7.414, 7.362], [8.808, 6.131, 5.838], [6.715, 4.896, 8.126], [2.352, 7.602, 7.408], [0.627, 9.37, 9.384], [8.712, 0.802, 5.186], [2.109, 9.245, 11.499], [2.51, 1.845, 7.497], [8.843, 0.958, 9.766], [4.472, 6.502, 11.976], [10.088, 4.751, 11.942], [8.693, 1.649, 23.74], [4.89, 3.402, 19.09], [9.179, 10.435, 19.644], [3.898, 7.384, 15.052], [5.654, 9.734, 15.042], [8.663, 3.4, 21.786], [6.537, 2.537, 14.579], [7.653, 9.117, 19.368], [1.008, 8.635, 23.814], [4.926, 8.731, 20.133], [6.636, 6.648, 19.28], [1.133, 2.311, 16.864], [4.817, 5.137, 22.27], [8.696, 8.642, 23.75], [8.66, 10.388, 21.794], [6.271, 7.557, 16.63], [5.937, 3.391, 21.974], [3.447, 1.642, 23.752], [8.666, 6.899, 21.785], [5.048, 1.633, 20.086], [0.693, 6.894, 21.985], [5.972, 10.368, 19.475], [9.195, 2.915, 15.034], [10.182, 0.03, 17.957], [3.449, 8.632, 23.74], [7.407, 6.89, 23.366], [5.381, 10.308, 17.61], [10.073, 5.146, 22.272], [9.444, 3.036, 17.894], [3.964, 1.448, 15.069], [7.402, 3.395, 23.366], [3.414, 6.871, 21.792], [4.626, 6.82, 19.397], [3.17, 2.524, 16.529], [10.073, 8.64, 22.283], [3.408, 10.394, 21.796], [3.408, 3.382, 21.786], [3.447, 5.128, 23.746], [10.074, 1.643, 22.278], [1.006, 1.643, 23.809], [1.004, 5.143, 23.804], [7.404, 10.392, 23.374], [4.484, 8.605, 16.411], [1.041, 5.044, 17.831], [0.685, 3.393, 21.988], [2.158, 10.389, 23.384], [6.258, 8.638, 23.798], [0.686, 10.39, 22.0], [8.443, 3.215, 19.673], [5.882, 1.075, 15.89], [6.252, 5.142, 23.796], [2.919, 3.018, 18.62], [8.694, 5.15, 23.737], [8.58, 7.043, 19.593], [9.709, 1.364, 16.462], [5.119, 2.5, 17.228], [7.618, 1.254, 19.46], [2.156, 6.885, 23.377], [6.731, 5.752, 17.322], [6.872, 3.996, 18.787], [4.816, 1.642, 22.276], [10.083, 8.532, 20.032], [6.254, 1.648, 23.799], [10.115, 1.845, 20.139], [8.694, 6.439, 17.707], [4.825, 8.636, 22.274], [0.935, 3.346, 18.627], [5.932, 10.392, 21.99], [9.478, 5.068, 20.057], [2.157, 3.389, 23.375], [5.939, 6.887, 21.976], [4.524, 5.034, 20.244], [0.351, 0.175, 15.258], [2.64, 9.81, 16.448], [9.817, 4.954, 16.329], [7.471, 4.794, 15.63], [4.85, 8.793, 12.818], [7.9, 0.548, 16.127], [1.476, 3.48, 10.178], [4.584, 4.457, 13.572], [1.382, 8.798, 18.348], [3.058, 4.112, 15.53], [0.707, 8.111, 16.27], [2.34, 6.136, 16.209], [4.818, 5.38, 17.789], [1.764, 1.7, 13.41], [3.4, 7.658, 18.014], [7.756, 8.789, 15.37]]}, "structure_after_r2SCAN": {"cell_angstrom": [10.5, 10.5, 29.0], "elements": "Si Si Si O Si O Si O O O O Si Si Si Si O O Si O Si Si O O Si O Si O O Si O O Si O Si O Si Si O Si Si Si O O O O O O O O Si O O O O Si O O O O O O O O O O O O O O O O O O Hf Hf O O O O O O O O O Hf O O O O O O O O Hf O O O Hf O Hf O O Hf O Hf Hf Hf O O O Hf O O Hf Hf O O Hf O O Hf Hf O O O Hf Hf O O Hf Hf O Hf O O O O Hf Hf O O Hf O O O O Ca O Ba O Ba Ba Ca O O Ca O Ba O Ca", "tags": "1011110001110111010111011010011010000100011100000101010010010000010101112111121121112221222121112212112211222222221122221121211112112121121212211111111111111111", "positions_angstrom": [[1.151, 8.515, 12.564], [4.583, 10.281, 6.111], [4.602, 5.924, 10.509], [2.021, 4.402, 12.472], [8.697, 8.821, 11.994], [8.288, 4.084, 10.109], [7.96, 3.932, 8.497], [3.571, 0.845, 5.353], [2.392, 4.998, 7.615], [1.068, 6.933, 12.316], [5.701, 6.795, 9.646], [7.758, 3.515, 14.448], [2.43, 1.911, 5.87], [1.332, 9.38, 15.41], [5.092, 2.752, 10.532], [2.881, 0.462, 9.613], [4.439, 0.126, 7.714], [0.821, 5.396, 12.895], [9.932, 1.533, 7.369], [8.715, 3.926, 11.707], [7.963, 1.223, 11.108], [1.91, 9.053, 13.879], [4.771, 2.489, 8.892], [1.534, 10.338, 10.324], [5.22, 4.392, 10.567], [3.667, 1.329, 8.516], [3.178, 6.034, 9.664], [2.744, 3.464, 5.442], [8.448, 7.494, 6.668], [7.854, 10.25, 11.745], [0.882, 1.108, 11.007], [3.612, 7.319, 6.398], [10.189, 9.216, 12.548], [7.721, 10.218, 5.93], [0.664, 5.128, 5.749], [2.115, 6.365, 8.447], [6.062, 6.389, 8.137], [8.886, 2.301, 11.898], [2.249, 4.91, 5.99], [8.604, 1.15, 8.223], [9.87, 1.815, 5.766], [0.483, 5.474, 14.434], [7.811, 8.084, 13.074], [9.124, 8.064, 10.545], [9.361, 3.34, 5.428], [0.924, 1.578, 5.301], [7.606, 2.42, 8.038], [9.434, 7.773, 7.946], [8.337, 8.736, 5.628], [10.214, 8.013, 9.331], [4.711, 6.505, 7.276], [3.885, 2.367, 11.475], [7.852, 10.403, 7.542], [6.496, 1.917, 10.836], [9.651, 4.77, 6.172], [9.295, 4.494, 7.744], [0.738, 6.683, 9.251], [6.132, 10.405, 5.584], [3.072, 6.178, 5.342], [7.719, 4.292, 12.936], [4.128, 8.732, 5.812], [7.008, 7.414, 7.362], [8.808, 6.131, 5.838], [6.715, 4.896, 8.126], [2.352, 7.602, 7.408], [0.592, 9.4, 9.326], [8.712, 0.802, 5.186], [2.093, 9.209, 11.392], [2.51, 1.845, 7.497], [8.83, 0.931, 9.759], [4.469, 6.483, 11.961], [10.104, 4.734, 11.877], [8.714, 1.594, 23.544], [4.857, 3.338, 18.942], [9.157, 10.385, 19.469], [3.855, 7.362, 14.914], [5.651, 9.681, 14.924], [8.683, 3.345, 21.589], [6.541, 2.469, 14.4], [7.644, 9.068, 19.158], [1.029, 8.58, 23.617], [4.928, 8.681, 19.944], [6.61, 6.592, 19.12], [1.116, 2.232, 16.726], [4.838, 5.082, 22.074], [8.717, 8.587, 23.553], [8.681, 10.334, 21.597], [6.2, 7.494, 16.495], [5.958, 3.336, 21.777], [3.468, 1.587, 23.556], [8.686, 6.845, 21.588], [5.029, 1.568, 19.897], [0.713, 6.839, 21.788], [5.959, 10.319, 19.31], [9.199, 2.893, 14.87], [10.157, -0.02, 17.779], [3.469, 8.578, 23.544], [7.427, 6.836, 23.17], [5.342, 10.274, 17.453], [10.094, 5.091, 22.075], [9.418, 2.997, 17.705], [3.936, 1.405, 14.913], [7.422, 3.34, 23.17], [3.434, 6.816, 21.596], [4.59, 6.773, 19.252], [3.14, 2.461, 16.4], [10.094, 8.586, 22.087], [3.428, 10.339, 21.599], [3.429, 3.327, 21.59], [3.467, 5.074, 23.55], [10.094, 1.588, 22.082], [1.027, 1.589, 23.612], [1.024, 5.088, 23.608], [7.425, 10.338, 23.178], [4.446, 8.571, 16.288], [1.011, 4.976, 17.692], [0.706, 3.338, 21.791], [2.178, 10.334, 23.187], [6.278, 8.584, 23.601], [0.707, 10.336, 21.804], [8.418, 3.171, 19.496], [5.855, 1.034, 15.741], [6.273, 5.087, 23.599], [2.891, 2.965, 18.469], [8.714, 5.095, 23.54], [8.559, 7.008, 19.41], [9.68, 1.331, 16.327], [5.098, 2.467, 17.058], [7.606, 1.21, 19.302], [2.177, 6.83, 23.18], [6.682, 5.689, 17.202], [6.842, 3.94, 18.607], [4.837, 1.588, 22.08], [10.073, 8.489, 19.844], [6.275, 1.593, 23.603], [10.118, 1.808, 19.929], [8.647, 6.432, 17.512], [4.845, 8.582, 22.077], [0.9, 3.279, 18.496], [5.953, 10.337, 21.793], [9.469, 5.013, 19.848], [2.178, 3.334, 23.178], [5.959, 6.832, 21.779], [4.543, 4.977, 20.06], [0.321, 0.148, 15.101], [2.61, 9.802, 16.33], [9.781, 4.932, 16.214], [7.41, 4.72, 15.506], [4.82, 8.795, 12.756], [7.867, 0.527, 16.012], [1.556, 3.475, 10.196], [4.615, 4.502, 13.606], [1.363, 8.78, 18.205], [2.97, 4.044, 15.396], [0.677, 8.101, 16.127], [2.323, 6.091, 16.122], [4.758, 5.336, 17.618], [1.692, 1.783, 13.407], [3.362, 7.623, 17.862], [7.754, 8.728, 15.37]]}, "run_times": ["melt and quench of 2 cells with the learned potential PET-MAD, 64 runs (160 atoms): 1,966 to 6,242 s each on 4 vCPUs (AMD EPYC, Intel Xeon).", "r²SCAN relaxation, 128 runs (160 atoms): 118 to 1,112 s each on 16 vCPUs (AMD EPYC, Intel Xeon).", "HSE06 single point, 4 runs (160 atoms): 519 to 1,405 s each on 16 vCPUs (AMD EPYC, Intel Xeon)."]}